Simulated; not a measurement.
{"formula": "BaSr2Al2", "space_group": "Cmc2_1", "property": "electric field gradients and quadrupole couplings", "method": {"name": "r²SCAN+rVV10", "program": "dft", "known_error": "In our tests on 74 crystals, 83 quadrupole couplings of various elements lay typically 10% from the measured ones, and within 25% four times in five, though small ones can be far off."}, "notes": ["The gradients are for atoms at rest. Vzz is the tensor's principal value of largest size. A coupling is the size of eQVzz/h, for the isotope's tabulated quadrupole moment Q (Stone, IAEA, INDC(NDS)-0833, 2021). A site's number counts its element's sites in the structure's order."], "caution": "Some of these results are doubtful; see the notes after them.", "values": {"sites": {"Ba": {"Vzz_1e21_V_per_m2": -6.93, "asymmetry": 0.11, "isotope": "137Ba", "quadrupole_coupling_size_MHz": 39.5, "highest_NQR_line_MHz": 19.8}, "Sr1": {"Vzz_1e21_V_per_m2": 4.94, "asymmetry": 0.78, "isotope": "87Sr", "quadrupole_coupling_size_MHz": 36.4, "highest_NQR_line_MHz": 5.76}, "Sr2": {"Vzz_1e21_V_per_m2": 7.28, "asymmetry": 0.69, "isotope": "87Sr", "quadrupole_coupling_size_MHz": 53.7, "highest_NQR_line_MHz": 8.6}, "Al1": {"Vzz_1e21_V_per_m2": 1.34, "asymmetry": 0.47, "Vzz_axis": "at 89° to its shortest bond (to Al)", "isotope": "27Al", "quadrupole_coupling_size_MHz": 4.74, "highest_NQR_line_MHz": 1.37}, "Al2": {"Vzz_1e21_V_per_m2": -0.98, "asymmetry": 0.74, "Vzz_axis": "along a", "isotope": "27Al", "quadrupole_coupling_size_MHz": 3.48, "highest_NQR_line_MHz": 0.961}}}, "structure": {"cell": {"a": 4.569, "b": 25.949, "c": 6.777}, "sites": [["Ba", "4a", 0, 0.1012, 0], ["Sr", "4a", 0, 0.2736, 0.2532], ["Sr", "4a", 0, 0.4424, 0.9973], ["Al", "4a", 0, 0.1552, 0.4806], ["Al", "4a", 0, 0.3271, 0.7778]], "relaxed_in": "r²SCAN+rVV10", "starting_structure": "a calculated one from the Alexandria database"}, "ground_state": {"method": "r²SCAN+rVV10", "program": "dft", "energy_above_hull_meV_per_atom": 61, "magnetic_order": "none", "kind_of_order_is_decided_in_this_method": false}, "notes_on_the_results": {"notes": ["By Löwdin's projections, Al1's p orbital along the axis of Vzz holds 0.83 electrons, and the two across it 0.81 each on average; Al2's p orbital along the axis of Vzz holds 0.74 electrons, and the two across it 0.84 each on average. These counts move charge from anions to cations, so they compare only between sites with like neighbours, and to about 0.03 electron. In our tests an imbalance of under 0.2 electron followed the gradient poorly.", "At Ba, Sr1 and Sr2, a coarser mesh of k-points may change the gradient by up to a quarter, or by 0.04 × 10²¹ V/m² where it is small.", "The remaining notes are on the crystal's structure and ground state.", "A rougher run with a net moment of 1 μB held in the primitive cell lay 7.3 meV per atom lower, so a state with moments probably lies lower."]}, "run_times": {"this_property": ["r²SCAN+rVV10 single point with electric field gradients, 2 runs (10 atoms): 21 s (560 k-points) and 41 s (960 k-points) on 16 vCPUs (AMD EPYC).", "r²SCAN+rVV10 single point (10 atoms, 288 k-points): 23 s on 16 vCPUs (AMD EPYC).", "Together these used 23 vCPU-minutes."]}}